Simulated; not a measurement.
{"material": "Si₀.₈₇₅Sn₀.₁₂₅/Si₀.₅₉₃₇₅Ge₀.₄₀₆₂₅ on Si₀.₈₇₅Sn₀.₁₂₅(001)", "family": "junctions of silicon, germanium and tin", "design": {"substrate": "Si0.875Sn0.125", "face": "001", "first": "Si0.875Sn0.125", "second": "Si0.59375Ge0.40625"}, "junction": "Si₀.₈₇₅Sn₀.₁₂₅/Si₀.₅₉₃₇₅Ge₀.₄₀₆₂₅ on Si₀.₈₇₅Sn₀.₁₂₅(001)", "substrate": "Si0.875Sn0.125", "face": "001", "method": "VASP. Each layer is strained to the substrate's lattice and relaxed in r²SCAN+rVV10. Its band edges are HSE06's, plus the shift that spin–orbit coupling gives the valence edge in r²SCAN. A superlattice of the two, relaxed in r²SCAN, lines them up. An alloy's conduction edge is the centre of its lowest unfolded valley. Its valence edge comes from the centre of its cell's three top levels, split again by the standard three-band formula, with its parents' calculated splitting under this strain and the cell's own strength of spin–orbit coupling.", "check_against_measurements": {"summary": "Against 19 measured junctions on (001), the barrier for holes missed by 0.10 eV on average, which passed narrowly. Most were measured by only one laboratory each, 17 have pure silicon as one side, and only three differ in tin, by up to 10%. The four barriers for electrons all join silicon to alloys with at most 35% germanium, so those in germanium-rich or tin alloys are unchecked, as are junctions of germanium with its tin alloys, the (110) face and the gaps.", "properties": {"barrier for holes": {"bar": "met", "least_change_taken_as_resolved": "0.2 eV"}, "barrier for electrons": {"bar": "missed, with only four measured junctions against the six needed, though those were 0.05 eV off on average", "least_change_taken_as_resolved": "0.2 eV"}}}, "limits": "The atoms are at rest and the interfaces abrupt. Each layer is taken as coherent and uniform, whether or not it could be grown so. This method's gaps are mostly too small, by up to about 0.3 eV in cubic III–V compounds, 0.5 in cubic II–VI ones and 0.9 in ZnO, so it can close a narrow gap that is really open. Against the centre of the top levels in cells of 256 atoms, in r²SCAN without spin–orbit coupling, an alloy's valence edge was mostly within 0.04 eV, but up to 0.12 too low in alloys of very unlike anions, whose highest, partly localised level lay up to 0.18 above it. The small cell also mixes the valleys, so the conduction edge can lie 0.3 eV above the cell's lowest level, and is then uncertain by about 0.1.", "definition": "A barrier is the step in energy that a carrier meets in passing from the first layer into the second, as the mean of the superlattice's two interfaces. For electrons it is the second layer's conduction edge less the first's, and for holes the first layer's valence edge less the second's.", "barriers_eV": {"HSE06": {"electrons": 0.056, "holes": -0.077}, "HSE06 with spin–orbit coupling": {"electrons": 0.056, "holes": -0.038}}, "alignment_as_calculated": "of type II, with electrons in the first layer and holes in the second, whose edges lie 0.79 eV apart, though its smaller barrier is near enough to zero for the method's error to change the type", "first_layer": {"material": "Si0.875Sn0.125", "cell": "one special quasirandom structure of 32 atoms", "unstrained_a_by_Vegards_law_A": 5.569, "mean_strain_in_plane_percent": 0.0, "strain_along_growth_axis_percent": -0.12, "mean_tensile_stress_in_plane_GPa": 0.1, "mean_bond_lengths_A": {"Si–Si": 2.373, "Si–Sn": 2.535, "Sn–Sn": 2.692}, "band_gap_eV": {"HSE06": 0.895, "HSE06 with spin–orbit coupling": 0.829}, "HSE06_valleys_above_conduction_edge_eV": {"Δ": [0.08, 0.08, 0.0], "X": [0.12, 0.17, 0.04], "L": [0.83, 0.81, 0.83, 0.81], "Γ": [1.79]}, "splitting_of_top_two_valence_bands_from_its_parents_under_this_strain_eV": 0.0, "small_cells_own_highest_level_above_the_valence_edge_eV": 0.069, "structure_before_relaxing": {"cell_A": [[7.876, 0.0, 0.0], [0.0, 7.876, 0.0], [0.0, 0.0, 11.138]], "symbols": ["Si", "Si", "Si", "Si", "Si", "Si", "Si", "Si", "Si", "Si", "Si", "Si", "Si", "Si", "Si", "Si", "Si", "Si", "Si", "Sn", "Si", "Sn", "Si", "Sn", "Si", "Si", "Si", "Si", "Si", "Si", "Sn", "Si"], "positions_A": [[0.0, 0.0, 0.696], [1.969, 0.0, 2.088], [1.969, 1.969, 3.481], [0.0, 1.969, 4.873], [0.0, 0.0, 6.265], [1.969, 0.0, 7.657], [1.969, 1.969, 9.05], [0.0, 1.969, 10.442], [0.0, 3.938, 0.696], [1.969, 3.938, 2.088], [1.969, 5.907, 3.481], [0.0, 5.907, 4.873], [0.0, 3.938, 6.265], [1.969, 3.938, 7.657], [1.969, 5.907, 9.05], [0.0, 5.907, 10.442], [3.938, 0.0, 0.696], [5.907, 0.0, 2.088], [5.907, 1.969, 3.481], [3.938, 1.969, 4.873], [3.938, 0.0, 6.265], [5.907, 0.0, 7.657], [5.907, 1.969, 9.05], [3.938, 1.969, 10.442], [3.938, 3.938, 0.696], [5.907, 3.938, 2.088], [5.907, 5.907, 3.481], [3.938, 5.907, 4.873], [3.938, 3.938, 6.265], [5.907, 3.938, 7.657], [5.907, 5.907, 9.05], [3.938, 5.907, 10.442]]}, "structure_after_relaxing": {"cell_A": [[7.876, 0.0, 0.0], [0.0, 7.876, 0.0], [0.0, 0.0, 11.125]], "symbols": ["Si", "Si", "Si", "Si", "Si", "Si", "Si", "Si", "Si", "Si", "Si", "Si", "Si", "Si", "Si", "Si", "Si", "Si", "Si", "Sn", "Si", "Sn", "Si", "Sn", "Si", "Si", "Si", "Si", "Si", "Si", "Sn", "Si"], "positions_A": [[0.022, 0.003, 0.696], [1.932, -0.017, 2.114], [1.854, 1.983, 3.356], [0.039, 1.984, 4.807], [0.132, -0.009, 6.1], [1.917, -0.041, 7.644], [1.859, 1.967, 8.934], [0.03, 1.996, 10.441], [0.042, 3.948, 0.719], [1.933, 3.95, 2.113], [1.948, 5.882, 3.476], [0.022, 5.887, 4.832], [0.027, 3.945, 6.2], [1.934, 3.971, 7.651], [1.939, 5.903, 9.075], [0.132, 5.9, 10.556], [3.918, -0.085, 0.824], [5.945, -0.038, 2.087], [6.023, 1.966, 3.381], [3.905, 1.98, 4.818], [3.791, -0.115, 6.234], [5.939, 0.066, 7.547], [6.033, 2.096, 9.026], [3.924, 1.988, 10.444], [3.903, 4.029, 0.847], [5.947, 3.973, 2.09], [5.929, 5.905, 3.504], [3.915, 5.876, 4.847], [3.923, 4.028, 6.332], [5.951, 3.887, 7.551], [5.909, 5.806, 9.185], [3.789, 5.896, 10.572]]}}, "second_layer": {"material": "Si0.59375Ge0.40625", "cell": "one special quasirandom structure of 32 atoms", "unstrained_a_by_Vegards_law_A": 5.521, "mean_strain_in_plane_percent": 0.87, "strain_along_growth_axis_percent": -0.95, "mean_tensile_stress_in_plane_GPa": 1.7, "mean_bond_lengths_A": {"Ge–Ge": 2.441, "Si–Ge": 2.406, "Si–Si": 2.366}, "band_gap_eV": {"HSE06": 0.874, "HSE06 with spin–orbit coupling": 0.847}, "HSE06_valleys_above_conduction_edge_eV": {"Δ": [0.2, 0.2, 0.0], "X": [0.29, 0.28, 0.13], "L": [0.62, 0.61, 0.62, 0.61], "Γ": [1.72]}, "splitting_of_top_two_valence_bands_from_its_parents_under_this_strain_eV": 0.088, "small_cells_own_highest_level_above_the_valence_edge_eV": 0.0, "structure_before_relaxing": {"cell_A": [[7.876, 0.0, 0.0], [0.0, 7.876, 0.0], [0.0, 0.0, 10.953]], "symbols": ["Ge", "Si", "Si", "Si", "Ge", "Ge", "Si", "Si", "Ge", "Si", "Si", "Si", "Si", "Si", "Si", "Ge", "Ge", "Si", "Ge", "Si", "Si", "Ge", "Ge", "Ge", "Si", "Si", "Si", "Ge", "Si", "Ge", "Ge", "Si"], "positions_A": [[0.0, 0.0, 0.685], [1.969, 0.0, 2.054], [1.969, 1.969, 3.423], [0.0, 1.969, 4.792], [0.0, 0.0, 6.161], [1.969, 0.0, 7.53], [1.969, 1.969, 8.899], [0.0, 1.969, 10.268], [0.0, 3.938, 0.685], [1.969, 3.938, 2.054], [1.969, 5.907, 3.423], [0.0, 5.907, 4.792], [0.0, 3.938, 6.161], [1.969, 3.938, 7.53], [1.969, 5.907, 8.899], [0.0, 5.907, 10.268], [3.938, 0.0, 0.685], [5.907, 0.0, 2.054], [5.907, 1.969, 3.423], [3.938, 1.969, 4.792], [3.938, 0.0, 6.161], [5.907, 0.0, 7.53], [5.907, 1.969, 8.899], [3.938, 1.969, 10.268], [3.938, 3.938, 0.685], [5.907, 3.938, 2.054], [5.907, 5.907, 3.423], [3.938, 5.907, 4.792], [3.938, 3.938, 6.161], [5.907, 3.938, 7.53], [5.907, 5.907, 8.899], [3.938, 5.907, 10.268]]}, "structure_after_relaxing": {"cell_A": [[7.876, 0.0, 0.0], [0.0, 7.876, 0.0], [0.0, 0.0, 10.937]], "symbols": ["Ge", "Si", "Si", "Si", "Ge", "Ge", "Si", "Si", "Ge", "Si", "Si", "Si", "Si", "Si", "Si", "Ge", "Ge", "Si", "Ge", "Si", "Si", "Ge", "Ge", "Ge", "Si", "Si", "Si", "Ge", "Si", "Ge", "Ge", "Si"], "positions_A": [[0.015, 0.027, 0.71], [1.965, 0.003, 2.108], [1.979, 1.977, 3.424], [0.033, 2.001, 4.768], [0.015, -0.007, 6.097], [1.996, 0.0, 7.539], [1.948, 2.002, 8.883], [0.03, 1.974, 10.25], [0.011, 3.912, 0.715], [1.994, 3.936, 2.082], [1.948, 5.9, 3.402], [0.009, 5.873, 4.746], [0.038, 3.944, 6.119], [1.967, 3.937, 7.509], [2.002, 5.873, 8.876], [0.034, 5.902, 10.241], [3.922, -0.031, 0.717], [5.911, -0.02, 2.076], [5.895, 1.981, 3.43], [3.903, 1.973, 4.797], [3.924, 0.025, 6.123], [5.881, 0.004, 7.486], [5.93, 1.978, 8.903], [3.907, 2.003, 10.278], [3.926, 3.967, 0.722], [5.882, 3.96, 2.05], [5.928, 5.896, 3.407], [3.929, 5.903, 4.774], [3.901, 3.913, 6.142], [5.911, 3.932, 7.455], [5.872, 5.896, 8.895], [3.903, 5.873, 10.271]]}}, "superlattice_before_relaxing": {"cell_A": [[7.876, 0.0, 0.0], [0.0, 7.876, 0.0], [0.0, 0.0, 33.093]], "symbols": ["Si", "Si", "Si", "Si", "Si", "Si", "Si", "Si", "Si", "Si", "Si", "Si", "Si", "Si", "Si", "Si", "Si", "Si", "Si", "Sn", "Si", "Sn", "Si", "Sn", "Si", "Si", "Si", "Si", "Si", "Si", "Sn", "Si", "Si", "Si", "Si", "Si", "Si", "Si", "Si", "Si", "Si", "Si", "Si", "Sn", "Si", "Si", "Si", "Si", "Ge", "Si", "Si", "Si", "Ge", "Ge", "Si", "Si", "Ge", "Si", "Si", "Si", "Si", "Si", "Si", "Ge", "Ge", "Si", "Ge", "Si", "Si", "Ge", "Ge", "Ge", "Si", "Si", "Si", "Ge", "Si", "Ge", "Ge", "Si", "Ge", "Si", "Si", "Si", "Ge", "Si", "Si", "Si", "Ge", "Si", "Ge", "Si", "Si", "Si", "Si", "Ge"], "positions_A": [[0.022, 0.003, 0.696], [1.932, 7.859, 2.114], [1.854, 1.983, 3.356], [0.039, 1.984, 4.807], [0.132, 7.867, 6.1], [1.917, 7.835, 7.644], [1.859, 1.967, 8.934], [0.03, 1.996, 10.441], [0.042, 3.948, 0.719], [1.933, 3.95, 2.113], [1.948, 5.882, 3.476], [0.022, 5.887, 4.832], [0.027, 3.945, 6.2], [1.934, 3.971, 7.651], [1.939, 5.903, 9.075], [0.132, 5.9, 10.556], [3.918, 7.791, 0.824], [5.945, 7.838, 2.087], [6.023, 1.966, 3.381], [3.905, 1.98, 4.818], [3.791, 7.761, 6.234], [5.939, 0.066, 7.547], [6.033, 2.096, 9.026], [3.924, 1.988, 10.444], [3.903, 4.029, 0.847], [5.947, 3.973, 2.09], [5.929, 5.905, 3.504], [3.915, 5.876, 4.847], [3.923, 4.028, 6.332], [5.951, 3.887, 7.551], [5.909, 5.806, 9.185], [3.789, 5.896, 10.572], [0.022, 0.003, 11.821], [1.932, 7.859, 13.239], [1.854, 1.983, 14.481], [0.039, 1.984, 15.932], [0.042, 3.948, 11.844], [1.933, 3.95, 13.238], [1.948, 5.882, 14.601], [0.022, 5.887, 15.957], [3.918, 7.791, 11.949], [5.945, 7.838, 13.212], [6.023, 1.966, 14.506], [3.905, 1.98, 15.943], [3.903, 4.029, 11.972], [5.947, 3.973, 13.215], [5.929, 5.905, 14.629], [3.915, 5.876, 15.972], [0.015, 0.027, 17.397], [1.965, 0.003, 18.795], [1.979, 1.977, 20.111], [0.033, 2.001, 21.455], [0.015, 7.868, 22.784], [1.996, 0.0, 24.227], [1.948, 2.002, 25.571], [0.03, 1.974, 26.938], [0.011, 3.912, 17.403], [1.994, 3.936, 18.769], [1.948, 5.9, 20.09], [0.009, 5.873, 21.434], [0.038, 3.944, 22.807], [1.967, 3.937, 24.197], [2.002, 5.873, 25.564], [0.034, 5.902, 26.929], [3.922, 7.844, 17.404], [5.911, 7.856, 18.764], [5.895, 1.981, 20.118], [3.903, 1.973, 21.484], [3.924, 0.025, 22.81], [5.881, 0.004, 24.173], [5.93, 1.978, 25.591], [3.907, 2.003, 26.966], [3.926, 3.967, 17.409], [5.882, 3.96, 18.738], [5.928, 5.896, 20.095], [3.929, 5.903, 21.462], [3.901, 3.913, 22.829], [5.911, 3.932, 24.143], [5.872, 5.896, 25.583], [3.903, 5.873, 26.958], [0.015, 0.027, 28.334], [1.965, 0.003, 29.732], [1.979, 1.977, 31.048], [0.033, 2.001, 32.392], [0.011, 3.912, 28.34], [1.994, 3.936, 29.706], [1.948, 5.9, 31.027], [0.009, 5.873, 32.37], [3.922, 7.844, 28.341], [5.911, 7.856, 29.701], [5.895, 1.981, 31.055], [3.903, 1.973, 32.421], [3.926, 3.967, 28.346], [5.882, 3.96, 29.675], [5.928, 5.896, 31.032], [3.929, 5.903, 32.399]]}, "superlattice_after_relaxing": {"cell_A": [[7.876, 0.0, 0.0], [0.0, 7.876, 0.0], [0.0, 0.0, 33.093]], "symbols": ["Si", "Si", "Si", "Si", "Si", "Si", "Si", "Si", "Si", "Si", "Si", "Si", "Si", "Si", "Si", "Si", "Si", "Si", "Si", "Sn", "Si", "Sn", "Si", "Sn", "Si", "Si", "Si", "Si", "Si", "Si", "Sn", "Si", "Si", "Si", "Si", "Si", "Si", "Si", "Si", "Si", "Si", "Si", "Si", "Sn", "Si", "Si", "Si", "Si", "Ge", "Si", "Si", "Si", "Ge", "Ge", "Si", "Si", "Ge", "Si", "Si", "Si", "Si", "Si", "Si", "Ge", "Ge", "Si", "Ge", "Si", "Si", "Ge", "Ge", "Ge", "Si", "Si", "Si", "Ge", "Si", "Ge", "Ge", "Si", "Ge", "Si", "Si", "Si", "Ge", "Si", "Si", "Si", "Ge", "Si", "Ge", "Si", "Si", "Si", "Si", "Ge"], "positions_A": [[-0.003, -0.041, 0.693], [1.947, 7.838, 2.056], [1.846, 1.991, 3.274], [0.062, 1.986, 4.779], [0.144, 7.856, 6.058], [1.918, 7.83, 7.618], [1.856, 1.967, 8.906], [0.036, 1.999, 10.421], [-0.015, 3.969, 0.679], [1.948, 3.964, 2.002], [1.978, 5.867, 3.42], [0.029, 5.879, 4.768], [0.035, 3.949, 6.165], [1.934, 3.973, 7.627], [1.939, 5.902, 9.053], [0.141, 5.898, 10.545], [3.947, 7.89, 0.765], [5.936, 7.855, 2.084], [6.036, 1.962, 3.388], [3.886, 1.982, 4.774], [3.786, 7.765, 6.204], [5.945, 0.065, 7.514], [6.037, 2.097, 9.004], [3.919, 1.994, 10.423], [3.957, 3.916, 0.742], [5.934, 3.945, 2.082], [5.904, 5.899, 3.469], [3.914, 5.869, 4.83], [3.921, 4.02, 6.309], [5.956, 3.887, 7.523], [5.91, 5.804, 9.171], [3.781, 5.892, 10.558], [0.027, 0.009, 11.804], [1.932, 7.874, 13.235], [1.86, 1.96, 14.548], [-0.027, 1.966, 15.923], [0.057, 3.945, 11.84], [1.927, 3.945, 13.286], [1.939, 5.919, 14.619], [-0.006, 5.917, 15.961], [3.909, 7.793, 11.927], [5.941, 7.838, 13.178], [6.011, 1.971, 14.453], [3.962, 1.986, 15.97], [3.883, 4.029, 11.972], [5.946, 3.98, 13.179], [5.934, 5.908, 14.594], [3.939, 5.895, 15.943], [-0.016, 0.009, 17.345], [1.942, -0.011, 18.765], [1.974, 1.982, 20.073], [0.036, 2.006, 21.446], [0.017, 7.881, 22.804], [2.0, 0.005, 24.248], [1.953, 2.004, 25.6], [0.036, 1.975, 26.974], [-0.01, 3.937, 17.328], [1.971, 3.96, 18.732], [1.919, 5.902, 20.091], [0.014, 5.873, 21.474], [0.042, 3.936, 22.827], [1.97, 3.933, 24.217], [2.003, 5.871, 25.588], [0.037, 5.899, 26.966], [3.947, 7.752, 17.449], [5.929, 7.835, 18.787], [5.895, 1.99, 20.102], [3.896, 1.977, 21.468], [3.919, 0.03, 22.811], [5.876, 0.009, 24.191], [5.928, 1.979, 25.623], [3.905, 2.006, 27.004], [3.94, 4.07, 17.423], [5.898, 3.99, 18.736], [5.952, 5.895, 20.13], [3.92, 5.903, 21.457], [3.896, 3.911, 22.832], [5.907, 3.928, 24.161], [5.871, 5.895, 25.609], [3.9, 5.868, 26.997], [0.024, 0.027, 28.377], [1.972, 0.003, 29.793], [1.98, 1.967, 31.139], [0.016, 1.964, 32.483], [0.017, 3.909, 28.391], [1.995, 3.93, 29.781], [1.956, 5.903, 31.099], [-0.013, 5.904, 32.41], [3.916, 7.847, 28.377], [5.907, 7.857, 29.725], [5.898, 1.961, 31.107], [3.925, 1.959, 32.503], [3.924, 3.962, 28.401], [5.885, 3.952, 29.73], [5.925, 5.908, 31.058], [3.956, 5.91, 32.465]]}, "run_times": ["r²SCAN+rVV10 relaxation of a strained layer in VASP, 2 runs (32 atoms): 1,195 to 1,217 s each on 16 vCPUs (AMD EPYC, Intel Xeon).", "r²SCAN and HSE06 levels of a strained layer in VASP, 2 runs (32 atoms): 831 to 1,044 s each on 16 vCPUs (AMD EPYC, Intel Xeon).", "r²SCAN levels of a strained layer, without and with spin–orbit coupling, in VASP, 2 runs (32 atoms): 352 to 617 s each on 16 vCPUs (AMD EPYC).", "r²SCAN relaxation of the superlattice in VASP (96 atoms): 770 s on 60 vCPUs (AMD EPYC)."]}